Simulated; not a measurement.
{"formula": "SrTa2O6", "space_group": "Pnma", "property": "the gap and the moments in a hybrid functional", "method": {"name": "a hybrid functional, starting from the crystal as relaxed in r²SCAN", "program": "dft", "settings": {"hybrid": "PBE0"}, "run_in": "PBE0", "as_run": ["The DFT code calculated the crystal as relaxed in r²SCAN, with no atom moved, in PBE0, which has 25% exact exchange at every range, with the rest of exchange and correlation from PBE."], "in_general": "Bands and any moments are made self-consistent in the hybrid from the ground state's magnetic order, with atoms held and without spin–orbit coupling. The less a crystal screens, the more exact exchange it needs. In our tests against 125 nonmagnetic solids' measured gaps, HSE06 was mostly nearer where PBE0 gave under 5 eV, which averaged 0.5 too wide. PBE0 was nearer above. Beyond 6.5 eV both fell short. The DFT code gives the levels and the moments, and our own scripts find the band edges among them."}, "notes": ["The DFT code calculated the crystal as relaxed in r²SCAN, with no atom moved, in PBE0, which has 25% exact exchange at every range, with the rest of exchange and correlation from PBE."], "structure": {"cell": {"a": 11.044, "b": 7.638, "c": 5.625}, "sites": [["Sr", "4c", 0.0394, 0.25, 0.0378], ["Ta", "8d", 0.1426, 0.5043, 0.5354], ["O", "4c", 0.1461, 0.25, 0.4695], ["O", "4c", 0.3702, 0.25, 0.1384], ["O", "8d", 0.0242, 0.5337, 0.2819], ["O", "8d", 0.2134, 0.0489, 0.859]], "relaxed_in": "r²SCAN", "starting_structure": "a measured one from the Crystallography Open Database"}, "values": {"band_gap_by_PBE0_in_eV": 5.62}, "notes_on_the_results": {"notes": ["Band gap (PBE0): 5.62 eV, direct, at Γ. r²SCAN's own gap is 3.83 eV, and direct."]}, "run_times": {"this_calculation": ["PBE0 single point with band energies (36 atoms, 18 k-points, bands at 6 k-points): 40 s on 16 vCPUs (AMD EPYC)."]}}